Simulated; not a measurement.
{"subject": "A step of wet etching: the Mo–N bond of MoO₂(OH)–NHMoO₂OH, attacked in water by HF, with 3 further water molecules", "context": "The cluster is a free molecule that stands for one site of the oxidised surface of a nitride of Mo, with no lattice to hold it. A metal starts with at most four neighbours here, fewer than it has in many solids, and so may react far more easily than its film. Its levels include its uptake of water, which is taken to be fast, so they aren't like for like with a nonmetal's. It can take up only the case's own few waters, which it shares with any second metal, so it may still have too few. The etchant is met in dilute HF. Clusters and etchants are crossed systematically, so this needn't be a workable etch, and one step's rate isn't a film's etch rate.", "cluster_smiles": "[O]=[Mo](=[O])([OH])[NH:2][Mo:1](=[O])(=[O])[OH]", "etchant_smiles": "[FH:3]", "numbered_atoms": "1 is the centre, 2 leaves it, and 3 or an atom like it attacks. Protons on N, O, S and halogens are free to move, so the names are of the starting forms.", "total_charge": 0, "method": {"search": "A learned potential (OrbMol-v2), with a correction for the solvent that we fitted to DFT, searched at random for the complexes, intermediates and saddles, with protons passing directly or by way of the other molecules. It kept only paths on which the named etchant breaks the named bond, though a water may bind the centre too, and which leave the cluster's other bonds whole. So an attack by another of the molecules, on another bond or on a capping group may be faster. It also left out structures with a further bridge to a metal, which can be much lower. Most of that search ran on a quicker network that we taught to copy the potential, which then refined the lowest. A second search tried more of the waters on each metal, and other ways of sharing them and their protons, at the minima and saddles of the likelier paths, and a third did so again at those that then seemed to decide the barrier. DFT converged those that seemed clearly lower, and ωB97M-V chose among them. B3LYP-D4 binds each of a metal's ligands about 10 kJ/mol more weakly than ωB97M-V. That, and its liking for H₃O⁺, were then allowed for in choosing those forms, the paths and the side wells. All structures are closed shells, so no path by way of radicals, or of the solid's own electrons and holes, was searched.", "structures_and_vibrations": "B3LYP-D4 in PySCF, in a C-PCM continuum of water with SMD's radii (but at least 2 Å for metals), then converged the lowest candidates, followed each saddle downhill to both its ends by relaxations in short steps, and gave the vibrations, by differences of its forces. Its basis is def2-SVP on H to F, and def2-TZVP on heavier atoms without the main groups' f functions, with diffuse functions on N, chalcogens and halogens. Every structure, vibration and energy here is from DFT or beyond. ", "energies": "Final energies are single points by PySCF, in the def2-TZVPD basis with density fitting, in SMD's continuum of water at 25 °C, with SMD18's radii for Br and I and at least 2 Å for each metal. Elements past Kr have def2's scalar-relativistic core potentials, and there is no other relativity, no spin–orbit coupling and no counterpoise correction. The second continuum is C-PCM, with 1.2 times the van der Waals radii (1.32 Å for H, and at least 2.4 Å for metals) and no surface tensions. The values in a vacuum are on the same structures. There most ions with two or more negative charges don't bind their last electrons, which only the basis holds in. CCSD(T) is a composite estimate of its basis limit in a vacuum, with ωB97M-V's solvation energy added: Hartree–Fock in quadruple zeta, MP2's correlation extrapolated from triple and quadruple zeta (both by PySCF), and Psi4's DLPNO-CCSD(T) less its local MP2 in triple zeta, with its normal cut-offs, but for a tight one on pairs and looser ones on triples. The bases are jun-cc-pV(n+d)Z for H, B to F and Al to Cl, cc-pwCVnZ for the d block, and aug-cc-pwCVnZ less its highest diffuse shell for the heavier p block, with core potentials from Cu on. The d block's outer cores and the heavier p block's d shells are correlated, and other cores are frozen. On 14 small reactions of ours, the local approximation was 0.014 eV (0.6% of their mean size) from canonical CCSD(T) on average, and at most 0.04 eV (3%), and bound every complex a little too weakly.", "charges_and_bond_orders": "Charges, Wiberg's bond orders (both in intrinsic atomic orbitals) and frontier levels are ωB97M-V's in SMD. Atoms are numbered by their lines in that point's own structure, and angles are in degrees.", "free_energies": "A free energy adds to each method's energy the zero-point and thermal terms of a rigid rotor and harmonic oscillator, with Grimme's free-rotor entropy for soft modes, at 1 mol/L. Each state is the lowest arrangement that was found for it, with no symmetry number or entropy of conformers, so values are for one bond. Changes of conformer and of hydrogen bonds, the moves of protons away from an intermediate's centre or within the reactants' and products' complexes, and a metal's uptake of water are all taken to be fast.", "barriers_and_rates": "The barrier is the largest rise in free energy along the path, from the separate reactants, their complex, or any intermediate that is reached before that rise's top. B3LYP-D4, with estimated thermal terms, judges which minima off the path are so reached. But where such a minimum seemed deep enough to raise the barrier, and its way in lay within about 30 kJ/mol of that top, ωB97M-V at 25 °C settles it for all methods. Every method's barrier is along the path that is lowest by ωB97M-V, which needn't be its own lowest. Rates are Eyring's, with no tunnelling or recrossing. The continuum is that of pure water at 25 °C at every temperature, which is a rough stand-in for a hot or concentrated bath, and its own entropy is counted in the energy. Bringing molecules together costs a gas's entropy here, so a barrier from the separate reactants probably grows too fast with temperature, by roughly 15 kJ/mol in 100 K, and these rates give no reliable activation energy."}, "known_errors": "These calculations missed their check against measurements, in every method. On 31 measured rates of molecules in water, ωB97M-V's barriers are 13 kJ/mol (17%) off on average, which is over a hundredfold in rate. It orders 49 of 53 clearly different pairs of molecules' rates rightly, but its differences are about as far off as the measured ones are large. Against 19 etch rates of Si, Ge and their compounds, each taken as one site's barrier, it's 27 kJ/mol (30%) off, and orders only 16 of 21 clear pairs rightly, so it doesn't predict selectivities. Its 22 activation energies are 30 kJ/mol (51%) too low on average. No molecule tested an oxidation, fluoride's attack on Si, or any bond of Si or Ge but Si–O, and nothing tested HfO₂, ZrO₂, a low-k film or any III–V compound but AlN. For metals, ωB97M-V's barriers are 15 kJ/mol (29%) too low on average for eight exchanges on dissolved Al and Ga. Against nine etch rates of metals' oxides they are 44 (54%) too low, and order only 8 of 14 clear pairs rightly. In our own tests, three new searches in place of the one, with an earlier and less thorough way of following them up, moved 102 barriers by 4 kJ/mol (6%) on average, 13 of them by over 10, and by at most 26. Converging and vibrating the structures again in a triple-zeta basis on every atom moved 21 smaller cases' barriers by 1.2 kJ/mol (1.4%) on average, and by at most 4. The forces leave out the grid's response. Adding it, on a finer grid, moved 34 structures' free energies by 0.3 kJ/mol on average (0.4% of a typical barrier), and by at most 3.", "separate_reactants": {"about": "The zero of every level is the cluster alone at 1 mol/L, and the etchant together with its waters at 1 mol/L, each in the continuum. Its metal has taken up no more water there, so the other levels include any that it then binds.", "cluster": {"centre": "Mo6", "centre's_charge": 1.9, "centre's_neighbours": [{"atoms": "Mo6–N5", "group": "NH(Mo), which leaves", "length_ang": 1.949, "bond_order": 0.83, "charge": -0.98, "hydrogen_bonds_accepted": 0}, {"atoms": "Mo6–O7", "group": "O", "length_ang": 1.699, "bond_order": 1.72, "charge": -0.62, "hydrogen_bonds_accepted": 0, "angle_from_the_leaving_atom": 108}, {"atoms": "Mo6–O8", "group": "O", "length_ang": 1.699, "bond_order": 1.72, "charge": -0.62, "hydrogen_bonds_accepted": 0, "angle_from_the_leaving_atom": 108}, {"atoms": "Mo6–O9", "group": "OH", "length_ang": 1.877, "bond_order": 0.84, "charge": -0.78, "hydrogen_bonds_accepted": 0, "angle_from_the_leaving_atom": 111}], "highest_filled_eV": -10.605, "lowest_empty_eV": -0.742}, "etchant_with_its_waters": {"molecules": "HF + 3 H₂O", "highest_filled_eV": -11.694}}, "mechanism": "binding first: the metal takes a new group, beside its waters or in place of one, and the bond breaks afterwards", "lowest_path_found": [{"point": "the reactants' complex", "molecules": "Mo₂H₉NO₉ + HF", "free_energy_at_25_C_kJ_per_mol": {"ωB97M-V": -3.7, "PBE0-D3(BJ)": 9.4, "r²SCAN-D4": -9.8, "LC-ωPBE-D3(BJ)": -6.4, "ωB97M-V in C-PCM": -16.0}, "energy_without_thermal_terms_by_ωB97M-V_kJ_per_mol": -85.5, "centre": "Mo6", "centre's_charge": 1.85, "centre's_neighbours": [{"atoms": "Mo6–N5", "group": "NH₂(Mo), which leaves", "length_ang": 2.147, "bond_order": 0.47, "charge": -0.94, "hydrogen_bonds_accepted": 0}, {"atoms": "Mo6–O7", "group": "O", "length_ang": 1.732, "bond_order": 1.52, "charge": -0.71, "hydrogen_bonds_accepted": 1, "angle_from_the_leaving_atom": 116}, {"atoms": "Mo6–O8", "group": "O", "length_ang": 1.717, "bond_order": 1.63, "charge": -0.68, "hydrogen_bonds_accepted": 0, "angle_from_the_leaving_atom": 124}, {"atoms": "Mo6–O9", "group": "O", "length_ang": 1.766, "bond_order": 1.34, "charge": -0.72, "hydrogen_bonds_accepted": 1, "angle_from_the_leaving_atom": 89}, {"atoms": "Mo6–O12", "group": "OH₂", "length_ang": 2.334, "bond_order": 0.2, "charge": -0.74, "hydrogen_bonds_accepted": 0, "angle_from_the_leaving_atom": 73}]}, {"point": "saddle 1", "what": "Between the two ends of its descents, Mo6–F10 forms and H22 moves from F10 to O12.", "unstable_mode_per_cm": "40i", "that_mode_mostly_changes": ["Mo6–F10"], "free_energy_at_25_C_kJ_per_mol": {"ωB97M-V": 1.9, "PBE0-D3(BJ)": 14.6, "r²SCAN-D4": 1.0, "LC-ωPBE-D3(BJ)": -0.5, "ωB97M-V in C-PCM": -5.8}, "energy_without_thermal_terms_by_ωB97M-V_kJ_per_mol": -73.4, "centre": "Mo6", "centre's_charge": 1.83, "centre's_neighbours": [{"atoms": "Mo6–N5", "group": "NH₂(Mo), which leaves", "length_ang": 2.084, "bond_order": 0.54, "charge": -0.95, "hydrogen_bonds_accepted": 0}, {"atoms": "Mo6–O7", "group": "O", "length_ang": 1.734, "bond_order": 1.51, "charge": -0.73, "hydrogen_bonds_accepted": 1, "angle_from_the_leaving_atom": 101}, {"atoms": "Mo6–O8", "group": "O", "length_ang": 1.722, "bond_order": 1.59, "charge": -0.72, "hydrogen_bonds_accepted": 0, "angle_from_the_leaving_atom": 114}, {"atoms": "Mo6–O9", "group": "O", "length_ang": 1.734, "bond_order": 1.51, "charge": -0.73, "hydrogen_bonds_accepted": 1, "angle_from_the_leaving_atom": 109}, {"atoms": "Mo6–F10", "group": "FH", "length_ang": 3.16, "bond_order": 0, "charge": -0.57, "hydrogen_bonds_accepted": 0, "angle_from_the_leaving_atom": 65}], "other_changing_bonds": [{"atoms": "F10–H22", "length_ang": 1.007, "bond_order": 0.57}, {"atoms": "O12–H22", "length_ang": 1.435, "bond_order": 0.24}]}, {"point": "intermediate 1", "what": "an intermediate with the bond whole, and a new group other than water on the metal", "molecules": "Mo₂H₆NO₇F + 2 H₂O", "free_energy_at_25_C_kJ_per_mol": {"ωB97M-V": -40.2, "PBE0-D3(BJ)": -25.3, "r²SCAN-D4": -37.2, "LC-ωPBE-D3(BJ)": -44.6, "ωB97M-V in C-PCM": -50.5}, "energy_without_thermal_terms_by_ωB97M-V_kJ_per_mol": -116.9, "centre": "Mo6", "centre's_charge": 1.9, "centre's_neighbours": [{"atoms": "Mo6–N5", "group": "NH₂(Mo), which leaves", "length_ang": 2.182, "bond_order": 0.46, "charge": -0.93, "hydrogen_bonds_accepted": 0}, {"atoms": "Mo6–O7", "group": "O", "length_ang": 1.691, "bond_order": 1.82, "charge": -0.53, "hydrogen_bonds_accepted": 0, "angle_from_the_leaving_atom": 96}, {"atoms": "Mo6–O8", "group": "O", "length_ang": 1.695, "bond_order": 1.81, "charge": -0.55, "hydrogen_bonds_accepted": 0, "angle_from_the_leaving_atom": 90}, {"atoms": "Mo6–O9", "group": "OH₂", "length_ang": 2.31, "bond_order": 0.21, "charge": -0.75, "hydrogen_bonds_accepted": 0, "angle_from_the_leaving_atom": 79}, {"atoms": "Mo6–F10", "group": "F", "length_ang": 1.902, "bond_order": 0.61, "charge": -0.54, "hydrogen_bonds_accepted": 0, "angle_from_the_leaving_atom": 154}, {"atoms": "Mo6–O11", "group": "OH₂", "length_ang": 2.216, "bond_order": 0.28, "charge": -0.76, "hydrogen_bonds_accepted": 0, "angle_from_the_leaving_atom": 80}]}, {"point": "saddle 2", "what": "Between the two ends of its descents, Mo6–N5 breaks.", "unstable_mode_per_cm": "349i", "that_mode_mostly_changes": ["N5–Mo6"], "free_energy_at_25_C_kJ_per_mol": {"ωB97M-V": -19.5, "PBE0-D3(BJ)": -10.4, "r²SCAN-D4": -26.5, "LC-ωPBE-D3(BJ)": -20.7, "ωB97M-V in C-PCM": -32.0}, "energy_without_thermal_terms_by_ωB97M-V_kJ_per_mol": -83.4, "centre": "Mo6", "centre's_charge": 1.92, "centre's_neighbours": [{"atoms": "Mo6–N5", "group": "NH₂(Mo), which leaves", "length_ang": 2.975, "bond_order": 0.07, "charge": -0.91, "hydrogen_bonds_accepted": 0}, {"atoms": "Mo6–O7", "group": "O", "length_ang": 1.703, "bond_order": 1.73, "charge": -0.61, "hydrogen_bonds_accepted": 0, "angle_from_the_leaving_atom": 79}, {"atoms": "Mo6–O8", "group": "O", "length_ang": 1.699, "bond_order": 1.73, "charge": -0.61, "hydrogen_bonds_accepted": 0, "angle_from_the_leaving_atom": 176}, {"atoms": "Mo6–O9", "group": "OH", "length_ang": 1.88, "bond_order": 0.85, "charge": -0.8, "hydrogen_bonds_accepted": 0, "angle_from_the_leaving_atom": 74}, {"atoms": "Mo6–F10", "group": "F", "length_ang": 1.913, "bond_order": 0.57, "charge": -0.56, "hydrogen_bonds_accepted": 0, "angle_from_the_leaving_atom": 76}, {"atoms": "Mo6–O13", "group": "OH₂", "length_ang": 2.359, "bond_order": 0.21, "charge": -0.76, "hydrogen_bonds_accepted": 0, "angle_from_the_leaving_atom": 84}]}, {"point": "the products' complex", "molecules": "MoH₈NO₅⁺ + MoO₃F⁻ + H₂O", "free_energy_at_25_C_kJ_per_mol": {"ωB97M-V": -90.7, "PBE0-D3(BJ)": -78.8, "r²SCAN-D4": -99.6, "LC-ωPBE-D3(BJ)": -95.2, "ωB97M-V in C-PCM": -107.8}, "energy_without_thermal_terms_by_ωB97M-V_kJ_per_mol": -170.5, "centre": "Mo6", "centre's_charge": 1.96, "centre's_neighbours": [{"atoms": "Mo6–N5", "group": "NH₃(Mo), which leaves", "length_ang": 5.944, "bond_order": 0, "charge": -0.78, "hydrogen_bonds_accepted": 0}, {"atoms": "Mo6–O7", "group": "O", "length_ang": 1.734, "bond_order": 1.47, "charge": -0.74, "hydrogen_bonds_accepted": 1}, {"atoms": "Mo6–O8", "group": "O", "length_ang": 1.73, "bond_order": 1.49, "charge": -0.73, "hydrogen_bonds_accepted": 1}, {"atoms": "Mo6–O9", "group": "O", "length_ang": 1.729, "bond_order": 1.51, "charge": -0.73, "hydrogen_bonds_accepted": 1}, {"atoms": "Mo6–F10", "group": "F", "length_ang": 1.893, "bond_order": 0.61, "charge": -0.55, "hydrogen_bonds_accepted": 0}]}], "barrier": {"at_25_C_kJ_per_mol": {"ωB97M-V": 20.7, "PBE0-D3(BJ)": 14.9, "r²SCAN-D4": 10.7, "LC-ωPBE-D3(BJ)": 23.9, "ωB97M-V in C-PCM": 18.4}, "range_over_the_methods_kJ_per_mol": 13.2, "that_range_as_percent_of_ωB97M-V's_barrier": 64, "by_ωB97M-V_it_runs": "from intermediate 1 to saddle 2", "its_parts_by_ωB97M-V_kJ_per_mol": {"energy_in_a_vacuum": -53.2, "the_continuum": 86.7, "zero_point_energy": -11.1, "thermal_enthalpy": 0.3, "minus_T_times_entropy": -1.9}, "the_same_rise_by_the_structures'_B3LYP-D4_kJ_per_mol": 16.3}, "rates": [{"celsius": 25, "barrier_by_ωB97M-V_kJ_per_mol": 20.7, "log10_of_the_rate_per_second_with_1_mol_per_L_of_etchant": {"ωB97M-V": 9.2, "PBE0-D3(BJ)": 10.2, "r²SCAN-D4": 10.9, "LC-ωPBE-D3(BJ)": 8.6, "ωB97M-V in C-PCM": 9.6}}, {"celsius": 80, "barrier_by_ωB97M-V_kJ_per_mol": 20.6, "log10_of_the_rate_per_second_with_1_mol_per_L_of_etchant": {"ωB97M-V": 9.8, "PBE0-D3(BJ)": 9.1, "r²SCAN-D4": 11.1, "LC-ωPBE-D3(BJ)": 9.3, "ωB97M-V in C-PCM": 10.2}}], "other_minima": [{"point": "intermediate 2", "what": "an intermediate with the bond whole, and a new group other than water on the metal", "molecules": "Mo₂H₈NO₈F + H₂O", "free_energy_at_25_C_kJ_per_mol": {"ωB97M-V": 6.8, "PBE0-D3(BJ)": 22.0, "r²SCAN-D4": 0.2, "LC-ωPBE-D3(BJ)": 4.6, "ωB97M-V in C-PCM": -0.8}, "energy_without_thermal_terms_by_ωB97M-V_kJ_per_mol": -72.6, "centre": "Mo6", "centre's_charge": 1.81, "centre's_neighbours": [{"atoms": "Mo6–N5", "group": "NH₂(Mo), which leaves", "length_ang": 2.164, "bond_order": 0.43, "charge": -0.95, "hydrogen_bonds_accepted": 0}, {"atoms": "Mo6–O7", "group": "O", "length_ang": 1.741, "bond_order": 1.48, "charge": -0.74, "hydrogen_bonds_accepted": 1, "angle_from_the_leaving_atom": 94}, {"atoms": "Mo6–O8", "group": "O", "length_ang": 1.722, "bond_order": 1.61, "charge": -0.71, "hydrogen_bonds_accepted": 0, "angle_from_the_leaving_atom": 106}, {"atoms": "Mo6–O9", "group": "O", "length_ang": 1.73, "bond_order": 1.54, "charge": -0.75, "hydrogen_bonds_accepted": 0, "angle_from_the_leaving_atom": 131}, {"atoms": "Mo6–F10", "group": "FH", "length_ang": 2.537, "bond_order": 0.1, "charge": -0.56, "hydrogen_bonds_accepted": 0, "angle_from_the_leaving_atom": 72}]}], "ways_into_side_wells": [{"from": "the reactants' complex", "to": "intermediate 2", "point": "saddle 3", "what": "Between the two ends of its descents, Mo6–F10 forms.", "unstable_mode_per_cm": "50i", "that_mode_mostly_changes": ["Mo6–F10"], "free_energy_at_25_C_kJ_per_mol": {"ωB97M-V": 3.5, "PBE0-D3(BJ)": 18.8, "r²SCAN-D4": 3.9, "LC-ωPBE-D3(BJ)": 1.7, "ωB97M-V in C-PCM": -0.9}, "energy_without_thermal_terms_by_ωB97M-V_kJ_per_mol": -69.9, "note": "By ωB97M-V, with the thermal terms, it lies under a neighbouring minimum, and so is no barrier from that side.", "centre": "Mo6", "centre's_charge": 1.82, "centre's_neighbours": [{"atoms": "Mo6–N5", "group": "NH₂(Mo), which leaves", "length_ang": 2.1, "bond_order": 0.51, "charge": -0.94, "hydrogen_bonds_accepted": 0}, {"atoms": "Mo6–O7", "group": "O", "length_ang": 1.725, "bond_order": 1.56, "charge": -0.74, "hydrogen_bonds_accepted": 0, "angle_from_the_leaving_atom": 115}, {"atoms": "Mo6–O8", "group": "O", "length_ang": 1.738, "bond_order": 1.5, "charge": -0.74, "hydrogen_bonds_accepted": 1, "angle_from_the_leaving_atom": 100}, {"atoms": "Mo6–O9", "group": "O", "length_ang": 1.725, "bond_order": 1.57, "charge": -0.73, "hydrogen_bonds_accepted": 0, "angle_from_the_leaving_atom": 112}, {"atoms": "Mo6–F10", "group": "FH", "length_ang": 2.918, "bond_order": 0.04, "charge": -0.56, "hydrogen_bonds_accepted": 0, "angle_from_the_leaving_atom": 68}], "other_imaginary_modes_counted_as_real_per_cm": ["131i"]}], "net_reaction": {"about": "That bond's reaction with the neutral reagent, between separate molecules in the continuum with no explicit water, each at 1 mol/L but for water, which is pure. The form of [NH2][Mo](=[O])(=[O])[OH] that is used has NH₃(Mo) and O(Mo) in place of the named form's NH₂(Mo) and OH(Mo), since none was found that is clearly lower by ωB97M-V. Against eight measured equilibria, ωB97M-V's net reactions are 28 kJ/mol (109%) too favourable for the four in which HF replaces a borate's OH, and 6 (47%) off on average for the rest. Against the NBS tables (Wagman et al., J. Phys. Chem. Ref. Data 11, Suppl. 2, 1982), ωB97M-V in SMD hydrates a lone HF 14 kJ/mol (43%) too weakly, and a water 4 kJ/mol (16%) too strongly, which by itself makes the side with HF too high.", "smiles": "F + [O]=[Mo](=[O])([OH])[NH][Mo](=[O])(=[O])[OH] >> [NH2][Mo](=[O])(=[O])[OH] + [O]=[Mo](=[O])([OH])[F]", "free_energy_at_25_C_kJ_per_mol": {"ωB97M-V": -81.7, "PBE0-D3(BJ)": -74.3, "r²SCAN-D4": -86.3, "LC-ωPBE-D3(BJ)": -84.7, "CCSD(T)": -83.5, "ωB97M-V in C-PCM": -75.8}, "energy_without_thermal_terms_by_ωB97M-V_kJ_per_mol": -82.1}, "other_saddles_or_held_points": {"about": "These are the structures' own B3LYP-D4 energies, with no thermal terms, above the reactants' complex. None is on the paths above.", "list": [{"between": ["the products' complex", "a side reaction's product"], "is_a_saddle": true, "energy_kJ_per_mol": 0.2, "changing_bonds_ang": ["Mo–O 2.91", "N–Mo 2.68"]}]}, "starts_in_the_search": 31373, "doubts": ["Some of these results are doubtful; see the notes after them."], "series": ["MO₂(OH)–NHMO₂OH, in which what changes is the element M", "MoO₂(OH)–NHMoO₂OH with each etchant"], "structures_ang": {"the separate cluster": ["O 0.164 -0.481 -2.992", "Mo 0.051 0.493 -1.607", "O 1.577 1.134 -1.212", "O -1.147 1.915 -1.856", "N -0.518 -0.642 -0.127", "Mo -0.017 -0.482 1.750", "O 0.111 1.175 2.108", "O -1.243 -1.191 2.688", "O 1.590 -1.389 2.093", "H -1.884 1.821 -2.487", "H -1.121 -1.439 -0.374", "H 2.438 -0.914 2.017"], "the reactants' complex": ["O -0.490 -2.196 -2.352", "Mo -0.128 -1.672 -0.556", "O -0.807 -3.003 0.239", "O 1.559 -1.820 -0.338", "N -0.234 -0.376 1.219", "Mo 0.809 1.495 1.373", "O 1.795 1.916 0.012", "O 1.434 2.134 2.839", "O -0.722 2.336 1.114", "F -2.310 2.011 -0.647", "O -2.156 -0.651 -0.721", "O 2.354 -0.206 1.785", "O 0.393 0.279 -1.747", "H -0.353 0.806 -2.076", "H -1.223 -0.209 1.428", "H 0.104 -0.995 1.965", "H -2.232 0.336 -0.741", "H -2.671 -0.977 -1.478", "H 2.414 -0.847 1.046", "H 3.250 0.144 1.915", "H -0.166 -1.618 -3.064", "H -1.627 2.193 0.102", "H 1.005 0.920 -1.317"], "saddle 1": ["O -0.130 1.767 2.573", "Mo 0.192 0.361 1.692", "O -1.262 -0.530 1.714", "O 1.369 -0.494 2.913", "N -0.393 1.330 -0.219", "Mo 0.281 0.703 -2.089", "O 1.980 1.025 -1.969", "O -0.411 1.576 -3.402", "O -0.003 -1.001 -2.235", "F -2.827 0.370 -1.627", "O 0.978 -1.440 0.386", "O -2.679 -1.703 -0.349", "O 2.142 1.175 0.846", "H 2.311 1.114 -0.123", "H -0.126 2.318 -0.119", "H -1.421 1.315 -0.230", "H 1.931 -1.417 0.202", "H -2.108 -2.334 -0.816", "H -2.169 -1.432 0.447", "H 1.646 -1.410 2.734", "H 0.553 -1.592 -0.485", "H -2.781 -0.502 -1.127", "H 2.926 0.802 1.283"], "intermediate 1": ["O 2.663 0.543 3.044", "Mo 1.146 -0.200 2.699", "O 0.069 0.027 4.025", "O 1.368 -1.886 2.350", "N 0.348 0.723 1.000", "Mo -1.694 0.229 0.410", "O -1.786 -1.210 1.294", "O -2.279 1.421 1.463", "O -1.212 1.953 -1.049", "F -3.121 0.038 -0.833", "O -0.558 -0.854 -1.155", "O 0.506 0.966 -2.882", "O 1.082 -2.710 -0.294", "H 0.690 -3.596 -0.313", "H 0.979 0.526 0.213", "H -0.560 1.771 -1.773", "H 0.388 1.740 1.142", "H -0.093 -0.338 -1.857", "H 0.065 -1.584 -0.845", "H 0.289 0.970 -3.828", "H 1.452 1.179 -2.828", "H 1.212 -2.505 0.660", "H -0.953 2.796 -0.644"], "saddle 2": ["O -0.426 1.510 0.824", "Mo 1.134 0.626 1.334", "O 2.266 1.758 1.913", "O 0.777 -0.548 2.524", "N 1.871 -0.317 -0.193", "Mo -0.154 -1.237 -2.168", "O 1.287 -1.509 -3.033", "O -1.396 -1.724 -3.221", "O 0.006 -2.621 -0.906", "F -0.179 0.670 -2.312", "O -1.254 -2.273 1.438", "O -0.439 4.025 0.169", "O -1.707 -0.466 -0.569", "H 2.551 0.161 -0.789", "H 2.094 -1.312 -0.114", "H -1.710 -2.931 1.984", "H 0.305 4.243 -0.415", "H -0.621 -1.807 2.020", "H -0.467 -2.634 -0.032", "H -0.320 4.596 0.945", "H -0.413 2.497 0.574", "H -1.812 -1.080 0.192", "H -1.394 0.374 -0.161"], "the products' complex": ["O -1.065 -0.634 1.268", "Mo -1.688 0.798 0.254", "O -3.033 0.194 -0.600", "O -2.321 1.859 1.425", "N -1.534 2.473 -1.217", "Mo 2.864 -1.135 0.506", "O 2.251 0.043 1.621", "O 2.166 -0.800 -1.041", "O 2.332 -2.700 1.013", "F 4.755 -1.072 0.429", "O -0.402 -0.076 -1.442", "O 0.402 1.673 0.554", "O -0.373 -2.998 0.359", "H 1.067 1.087 1.004", "H -0.927 3.234 -0.899", "H -1.161 2.139 -2.110", "H -2.457 2.878 -1.402", "H -0.803 -0.875 -1.819", "H 0.548 -0.308 -1.271", "H -0.818 -1.539 0.893", "H 0.420 2.522 1.023", "H -0.801 -3.713 0.856", "H 0.579 -3.052 0.596"], "intermediate 2": ["O -0.032 1.923 2.594", "Mo 0.182 0.516 1.680", "O -1.311 -0.314 1.763", "O 1.355 -0.463 2.815", "N -0.326 1.365 -0.242", "Mo 0.285 0.492 -2.125", "O 1.975 0.824 -1.872", "O -0.251 1.586 -3.341", "O 0.148 -1.121 -2.736", "F -2.194 0.054 -1.808", "O 0.764 -1.163 0.121", "O -2.437 -1.735 -0.255", "O 2.161 1.202 0.803", "H 2.287 1.090 -0.174", "H 0.057 2.319 -0.266", "H -1.345 1.478 -0.242", "H 0.198 -1.952 0.099", "H -2.100 -1.344 0.588", "H -3.362 -1.981 -0.093", "H 1.679 -1.334 2.530", "H 1.682 -1.476 0.076", "H -2.340 -0.749 -1.144", "H 2.927 0.784 1.229"], "saddle 3": ["O 0.068 1.943 0.603", "Mo -0.565 0.483 1.175", "O -2.133 0.390 0.510", "O -0.878 0.793 3.019", "N 0.284 -0.732 -0.454", "Mo 1.805 0.115 -1.628", "O 1.436 1.659 -2.301", "O 3.040 0.285 -0.418", "O 2.354 -0.968 -2.854", "F -0.649 -0.294 -3.153", "O 1.543 0.001 1.942", "O -2.291 1.222 -2.183", "O -0.924 -1.704 1.944", "H -0.292 -2.079 2.579", "H 0.682 -1.584 -0.040", "H -0.488 -1.045 -1.053", "H 2.256 0.093 1.269", "H -1.129 -2.419 1.318", "H -1.971 2.139 -2.216", "H -2.345 1.001 -1.228", "H 1.691 -0.847 2.391", "H -1.325 0.351 -2.772", "H -0.169 1.198 3.548"]}, "notes_on_the_results": {"doubts": ["For saddle 3: a further imaginary mode of 131i cm⁻¹ remained, though it was pushed along that mode and relaxed again."]}, "run_times": ["search by a learned potential (OrbMol-v2) plus a model of solvation, 10 runs (8 to 23 atoms): 18 to 1,247 s each on 16 vCPUs (AMD EPYC, Intel Xeon).", "convergence of saddles, with the descents to their ends, by B3LYP-D4 in C-PCM water, in PySCF, 21 runs (23 atoms): 195 to 2,813 s each on 8 vCPUs (AMD EPYC, Intel Xeon).", "relaxation of the lowest candidates by B3LYP-D4 in C-PCM water, in PySCF, 13 runs (12 to 23 atoms): 235 to 938 s each on 8 vCPUs (AMD EPYC, Intel Xeon).", "vibrations by B3LYP-D4 in C-PCM water, in PySCF, 11 runs (12 to 23 atoms): 234 to 2,055 s each on 16 vCPUs (AMD EPYC, Intel Xeon).", "def2-TZVPD single points in PySCF, in four functionals in SMD water, and in ωB97M-V also in C-PCM and a vacuum, 15 runs (23 atoms): 717 to 1,284 s each on 8 vCPUs (AMD EPYC, Intel Xeon).", "relaxation of the lowest candidates by B3LYP-D4 in C-PCM water, in PySCF, 8 runs (2 to 11 atoms): 12 to 117 s each on 4 vCPUs (AMD EPYC, Intel Xeon).", "vibrations by B3LYP-D4 in C-PCM water, in PySCF, 5 runs (2 to 11 atoms): 7 to 119 s each on 4 vCPUs (AMD EPYC, Intel Xeon).", "def2-TZVPD single points in PySCF, in four functionals in SMD water, and in ωB97M-V also in C-PCM and a vacuum, 6 runs (2 to 12 atoms): 11 to 563 s each on 4 vCPUs (AMD EPYC, Intel Xeon).", "search by a learned potential (OrbMol-v2) plus a model of solvation, 3 runs (2 to 8 atoms): 11 to 128 s each on 4 vCPUs (AMD EPYC)."]}